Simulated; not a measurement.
{"formula": "SrCa2Ag2Al7", "space_group": "R-3m", "property": "electric field gradients and quadrupole couplings", "method": {"name": "r²SCAN", "program": "dft", "known_error": "In our tests on 74 crystals, 83 quadrupole couplings of various elements lay typically 10% from the measured ones, and within 25% four times in five, though small ones can be far off."}, "notes": ["The gradients are for atoms at rest. Vzz is the tensor's principal value of largest size. A coupling is the size of eQVzz/h, for the isotope's tabulated quadrupole moment Q (Stone, IAEA, INDC(NDS)-0833, 2021). A site's number counts its element's sites in the structure's order."], "caution": "Some of these results are doubtful; see the notes after them.", "structure": {"cell": {"a": 5.657, "c": 26.843}, "sites": [["Sr", "3a", 0, 0, 0], ["Ca", "6c", 0, 0, 0.1435], ["Ag", "6c", 0, 0, 0.3358], ["Al", "3b", 0, 0, 0.5], ["Al", "18h", 0.1636, 0.8364, 0.2509]], "relaxed_in": "r²SCAN", "starting_structure": "a calculated one from the Open Quantum Materials Database"}, "values": {"sites": {"Sr": {"Vzz_1e21_V_per_m2": 4.13, "asymmetry": 0.0, "isotope": "87Sr", "quadrupole_coupling_size_MHz": 30.5, "highest_NQR_line_MHz": 5.08}, "Ca": {"Vzz_1e21_V_per_m2": -0.09, "asymmetry": 0.0, "isotope": "43Ca", "quadrupole_coupling_size_MHz": 0.087, "highest_NQR_line_MHz": 0.019}, "Ag": {"Vzz_1e21_V_per_m2": -4.42, "asymmetry": 0.0}, "Al1": {"Vzz_1e21_V_per_m2": 0.2, "asymmetry": 0.0, "Vzz_axis": "along c", "isotope": "27Al", "quadrupole_coupling_size_MHz": 0.709, "highest_NQR_line_MHz": 0.213}, "Al2": {"Vzz_1e21_V_per_m2": 0.83, "asymmetry": 0.56, "Vzz_axis": "at 62° to its shortest bond (to Ag)", "isotope": "27Al", "quadrupole_coupling_size_MHz": 2.95, "highest_NQR_line_MHz": 0.839}}}, "ground_state": {"method": "r²SCAN", "program": "dft", "energy_above_hull_meV_per_atom": 0, "magnetic_order": "none"}, "notes_on_the_results": {"notes": ["At Al1, a coarser mesh of k-points changes the gradient by 6%.", "By Löwdin's projections, Al1's p orbital along the axis of Vzz holds 0.68 electrons, and the two across it 0.80 each on average; Al2's p orbital along the axis of Vzz holds 0.69 electrons, and the two across it 0.86 each on average. These counts move charge from anions to cations, so they compare only between sites with like neighbours, and to about 0.03 electron. In our tests an imbalance of under 0.2 electron followed the gradient poorly.", "At Sr, Ca and Ag, a coarser mesh of k-points may change the gradient by up to a quarter, or by 0.04 × 10²¹ V/m² where it is small."]}, "run_times": {"this_property": ["r²SCAN single point with electric field gradients (12 atoms, 864 k-points): 9 s on 16 vCPUs (AMD EPYC).", "r²SCAN single point with electric field gradients (12 atoms, 392 k-points): 15 s on 4 vCPUs (AMD EPYC).", "r²SCAN single point (12 atoms, 392 k-points): 18 s on 4 vCPUs (AMD EPYC).", "Together these used 4.6 vCPU-minutes."]}}